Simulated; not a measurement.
{"formula": "CrFe14Ge", "space_group": "Cmmm", "property": "Bader charges", "method": {"name": "r²SCAN, with Bader's analysis of the density", "program": "our DFT code", "known_error": "In our tests on over 100 crystals, our DFT code's and VASP's mean charges of an element differed by 0.01 e in the median, and by about 0.3 e at most, in perchlorates, where our DFT code's match a calculation with all the electrons."}, "notes": ["Sites are numbered by element in the order of the structure's list, and are given only where an element's atoms differ by 0.05 e or more.", "A Bader charge is not an oxidation state: in a salt it's usually smaller, and in an alloy it also counts how the atoms share the space.", "Our own script averages the atoms' charges, and gives any maximum of the density on a bond between two like atoms of a non-metal or metalloid to those atoms.", "Electrons between the atoms, as in an electride, count as an atom's unless the density has a maximum there.", "The remaining notes are on the crystal's structure and ground state.", "r²SCAN puts the magnetic metals Cr, Fe and Co too low in energy beside many of their compounds, so one that has been made can seem unstable, most of all where that element is among its competing phases.", "r²SCAN can give a metal moments that are too large, or that the real one lacks, and can choose the wrong order."], "values": {"mean_charges_e": {"Cr": 0.54, "Fe": 0.0, "Ge": -0.49}, "charges_of_unlike_sites_e": {"Fe1": 0.0, "Fe2": -0.01, "Fe3": -0.06, "Fe4": 0.05, "Fe5": 0.01, "Fe6": -0.02}, "mean_basin_volumes_Å3": {"Cr": 11.0, "Fe": 11.8, "Ge": 14.8}}, "structure": {"cell": {"a": 5.911, "b": 8.036, "c": 8.037}, "sites": [["Cr", "2a", 0, 0, 0], ["Fe", "2c", 0.5, 0, 0.5], ["Fe", "2d", 0, 0, 0.5], ["Fe", "4e", 0.25, 0.25, 0], ["Fe", "4f", 0.25, 0.25, 0.5], ["Fe", "8n", 0, 0.2524, 0.248], ["Fe", "8o", 0.2479, 0, 0.2553], ["Ge", "2b", 0.5, 0, 0]], "relaxed_in": "r²SCAN", "starting_structure": "a calculated one from the Alexandria database"}, "ground_state": {"method": "r²SCAN", "program": "our DFT code", "energy_above_hull_meV_per_atom": 41, "magnetic_order": "ferrimagnetic"}, "run_times": {"this_property": ["Our DFT code, r²SCAN single point with Bader charges (16 atoms, 1,152 k-points, spin-polarised): 2.7 min on 16 vCPUs (AMD EPYC)."]}}